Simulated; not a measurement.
{"formula": "Ag2S", "space_group": "Cmcm", "property": "elastic stiffness", "method": {"name": "r²SCAN, from the stresses under strains of about 1% with the atoms relaxed, at 0 K", "program": "dft", "known_error": "In our tests of r²SCAN on semiconductors and insulators without moments, the bulk modulus was typically 6% from the measured one (167 crystals), and the shear modulus 4%, mostly too high (57)."}, "notes": ["The constants are the independent ones, in Voigt's notation, with x along a and y in the plane of a and b.", "The first three moduli are a polycrystal's, as Hill's means of Reuss's and Voigt's bounds, and they give the sound speeds and the Debye temperature. The hydrostatic bulk modulus is a single crystal's, in the limit of zero pressure. The minimum conductivity is Cahill's estimate of what vibrations alone would carry in the same solid fully disordered, at high temperature, and isn't the crystal's.", "An elastically stable crystal can still have unstable vibrations.", "The remaining notes are on the crystal's structure and ground state.", "r²SCAN puts Cu's and Ag's filled d levels too high, so such a compound's gap is typically 0.6 to 1.1 eV too narrow, and can close."], "caution": "Some of these results are doubtful; see the notes after them.", "values": {"bulk_modulus_GPa": 35.8, "shear_modulus_GPa": 9.3, "young_modulus_GPa": 25.7, "poisson_ratio": 0.38, "elastically_stable": true, "elastic_constants_GPa": {"C11": 118, "C12": 55.9, "C13": 31.8, "C22": 50.8, "C23": 19.2, "C33": 30.7, "C44": 5.2, "C55": 8.4, "C66": 8.5}, "density_g_per_cm3": 6.73, "hydrostatic_bulk_modulus_GPa": 25.6, "bulk_modulus_bounds_GPa": [25.6, 45.9], "shear_modulus_bounds_GPa": [8.1, 10.6], "universal_anisotropy_index": 2.4, "bulk_over_shear_modulus": 3.84, "young_moduli_along_x_y_z_GPa": [51.4, 23.5, 21.4], "linear_compressibilities_along_x_y_z_per_TPa": [-7.46, 16.6, 29.9], "longitudinal_sound_speed_km_per_s": 2.68, "transverse_sound_speed_km_per_s": 1.18, "mean_sound_speed_km_per_s": 1.33, "debye_temperature_K": 145, "minimum_lattice_thermal_conductivity_W_per_m_K": 0.38}, "measured": ["Measured on Ag2S (α, monoclinic, P21/c): Debye temperature 70 K.", "Measured on Ag2S (P21/c): density 7.326 g/cm³ (298 K).", "Measured on Ag2S (argentite (acanthite)): density 7.1 g/cm³.", "Measured on Ag2S (acanthite (Ag2S III, monoclinic), P21/c): density 7.248 g/cm³ (298 K, X-ray diffraction)."], "structure": {"cell": {"a": 4.76, "b": 6.962, "c": 7.381}, "sites": [["Ag", "4a", 0, 0, 0], ["Ag", "4c", 0, 0.387, 0.25], ["S", "4c", 0, 0.7751, 0.25]], "relaxed_in": "r²SCAN", "starting_structure": "a calculated one from the Materials Project"}, "ground_state": {"method": "r²SCAN", "program": "dft", "energy_above_hull_meV_per_atom": 0, "magnetic_order": "none"}, "notes_on_the_results": {"notes": ["The crystal is so anisotropic that its polycrystal's bulk modulus, and what follows from that, is only a rough guide.", "The remaining notes are on the crystal's structure and ground state.", "Only estimates put some other structures of this formula higher, so one may still be lower. They rest partly on a stored DFT result in the DFT code's r²SCAN+rVV10, shifted by a fit to the scale of the DFT code's r²SCAN, and partly on a structure that a learned potential relaxed, and DFT didn't."]}, "run_times": {"this_property": ["r²SCAN relaxation in a fixed cell for the elastic constants, 7 runs (6 atoms, 144 k-points): from 9 s (1 step) to 19 s (4 steps) on 4 vCPUs, summing to 1.7 min."]}}